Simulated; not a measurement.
{"conductor": "Hf (hcp)", "boundary": "(11-23)[1-100] symmetric tilt boundary", "disorientation_deg": 87, "series": ["The resistance of grain boundaries in Hf (hcp): symmetric tilt about [1-100]", "The resistance of grain boundaries in Hf (hcp): twins by 180° about the boundary's normal", "The resistance of the (11-23)[1-100] symmetric tilt boundary in hcp conductors"], "method": "Landauer transmission at zero bias between two semi-infinite perfect crystals, from plane-wave PAW DFT in our DFT code, in r²SCAN, PBEsol, LAK (the meta-GGA of Lebeda, Aschebrock and Kümmel) and PBEsol+SOC (with spin–orbit coupling), all on one structure. The junction's potential comes from a slab of 86 atoms, with about 15 Å or more of each crystal, k-points that span 38 Å or more, a Gaussian smearing of 0.1 eV and no search for lower electronic states. Each crystal's potential comes from a bulk run of its own. The plane waves fade out smoothly around 330 eV in r²SCAN, 300 eV in PBEsol, 570 eV in LAK and 300 eV in PBEsol+SOC. The conductance per area, G, is averaged over the electrons' energies at 300 K, with the atoms at rest, and is summed over 740 inequivalent k-points in r²SCAN, which the program refined. With G₁ and G₂ the perfect crystals' ballistic conductances, the specific resistance is 1/G − (1/G₁ + 1/G₂)/2, a formula that takes the arriving electrons' directions to be randomised. 1 fΩ m² is 10⁻¹⁵ Ω m². In r²SCAN, PBEsol, LAK and PBEsol+SOC we left out the program's second self-consistent run, at 300 K and on refined k-points.", "structure_found_by": "The clean boundary is flat, ordered and at 0 K. 1,465 trials on interatomic potentials, ranked by the learned potential PET-MAD, proposed its forms. r²SCAN relaxed the best in a periodic bicrystal, whose boundaries are about 14 Å apart, and this is the lowest that ended soundly, or the simplest that ties with it. It was then set between two perfect crystals at r²SCAN's lattice, which were held at the offset of that bicrystal's grains, and r²SCAN relaxed the 20 Å between them again, in a slab with about 7 Å or more of each.", "tests": "On 15 ordered grain boundaries in 11 conductors, 25 Å of each crystal in the slab changed the resistance by at most 0.5%. Relaxing a region about 10 Å thicker around each of those boundaries changed its resistance by at most 2%. As a second code, SIESTA with TBtrans repeated 200 of our smaller ordered boundaries in PBEsol, on the same structures and by the same formula. Of those, 95 had a guest, and 183 were drawn at random. It gave no result on 2 more. Our DFT code's whole resistance differed from SIESTA's by a median 1.3%, and by at most 20%.", "lab_check": "This method missed its lab check. As a share of what measured polycrystals show for each boundary crossed, which is itself uncertain by up to twofold, the median resistance of clean coincidence boundaries was about 90% in Al, 20% in Cu and 20% in Ni. Against less certain measurements it was about 50% in Au and 80% in Mo. Aluminium's coherent twin resisted 9 times as much as in its one measurement, in each of two programs. Earlier studies by this method missed too, as real boundaries in bulk metals resisted more than the calculated ones.", "results": {"r²SCAN": {"specific_resistance_fOhm_m2": 3.8, "conductance_per_fOhm_m2": 0.1774, "perfect_crystal's_ballistic_conductance_per_fOhm_m2": 0.544, "percent_of_channels_reflected": 67.4, "program's_estimate_of_the_k_sum's_error_in_the_conductance_percent": 0.8}, "PBEsol": {"specific_resistance_fOhm_m2": 3.43, "conductance_per_fOhm_m2": 0.1918, "perfect_crystal's_ballistic_conductance_per_fOhm_m2": 0.559, "percent_of_channels_reflected": 65.7, "program's_estimate_of_the_k_sum's_error_in_the_conductance_percent": 0.8}, "LAK": {"specific_resistance_fOhm_m2": 4.04, "conductance_per_fOhm_m2": 0.1687, "perfect_crystal's_ballistic_conductance_per_fOhm_m2": 0.531, "percent_of_channels_reflected": 68.2, "program's_estimate_of_the_k_sum's_error_in_the_conductance_percent": 0.8}, "PBEsol+SOC": {"specific_resistance_fOhm_m2": 3.49, "conductance_per_fOhm_m2": 0.1883, "perfect_crystal's_ballistic_conductance_per_fOhm_m2": 0.55, "percent_of_channels_reflected": 65.8, "program's_estimate_of_the_k_sum's_error_in_the_conductance_percent": 0.9}}, "range_across_methods_as_percent_of_their_mean": 16.7, "resistivity_that_one_such_boundary_across_a_line_every_10_nm_would_add_uOhm_cm": {"r²SCAN": 38.0, "PBEsol": 34.3, "LAK": 40.4, "PBEsol+SOC": 34.9}, "copper_calculated_likewise": {"boundary": "Σ5 (210)[001] symmetric tilt boundary", "specific_resistance_fOhm_m2": {"r²SCAN": 0.142, "PBEsol": 0.14, "LAK": 0.146}, "this_boundary's_over_that": {"r²SCAN": 27, "PBEsol": 24, "LAK": 28}}, "the_boundary": {"about": "In r²SCAN, for the clean boundary in the periodic bicrystal. A bond joins atoms within 3.84 Å. An atom is disturbed if its neighbours lie, as a root mean square, over a tenth of the shortest bond from their places in either grain.", "lattice_constants_A": [3.198, 3.198, 5.047], "energy_J_m2": 0.938, "excess_volume_A3_per_A2": 0.2, "repeat's_area_A2": 38.6, "the_boundary's_plane_is": "no mirror or glide plane", "disturbed_atoms_per_nm2": 31.1, "net_bonds_missing_per_nm2": -2.6, "shortest_distances_A": {"bicrystal": {"Hf–Hf": 2.82}, "bulk": {"Hf–Hf": 3.13}}}, "its_electrons": {"method": "r²SCAN", "percent_reflected_at_0.15_eV_below_the_Fermi_level_at_it_and_0.15_eV_above": [71, 67, 68]}, "structure": {"repeat_in_the_plane_A": [[5.54, 0.0, 0.0], [-2.77, 6.9632, 0.0]], "lower_crystal": {"fills_the_heights_below_A": 3.575, "vectors_A": [[5.54, 0.0, 0.0], [2.77, 6.9632, 0.0], [2.77, 1.1019, 1.159]], "atoms_A": [["Hf", 0.499, -1.829, 8.501], ["Hf", 2.346, 0.0, 6.762]]}, "atoms_between_A": [["Hf", 3.285, 0.726, 3.865], ["Hf", -0.411, 4.759, 4.426], ["Hf", 0.51, 1.817, 5.013], ["Hf", 2.362, 5.861, 5.634], ["Hf", 3.276, 2.934, 6.172], ["Hf", 2.331, -0.004, 6.755], ["Hf", 0.486, 4.036, 7.324], ["Hf", -0.398, 1.086, 7.883], ["Hf", 3.299, 5.099, 8.606], ["Hf", 2.379, 2.226, 9.064], ["Hf", 0.565, 6.205, 9.565], ["Hf", -0.336, 3.285, 10.273], ["Hf", 0.484, 0.39, 10.69], ["Hf", 2.229, 4.415, 11.809], ["Hf", 3.168, 1.444, 12.008], ["Hf", -0.552, 5.495, 12.228], ["Hf", 0.0, 2.864, 13.524], ["Hf", 2.77, 6.921, 13.524], ["Hf", 0.552, 5.495, 14.821], ["Hf", 2.371, 1.444, 15.04], ["Hf", 3.311, 4.415, 15.239], ["Hf", 5.056, 0.39, 16.359], ["Hf", 0.336, 3.285, 16.776], ["Hf", -0.565, 6.205, 17.483], ["Hf", 3.161, 2.226, 17.985], ["Hf", 2.241, 5.099, 18.443], ["Hf", 0.398, 1.086, 19.165], ["Hf", -0.486, 4.036, 19.724], ["Hf", 3.209, -0.004, 20.294], ["Hf", 2.264, 2.934, 20.876], ["Hf", 3.178, 5.861, 21.414], ["Hf", -0.51, 1.817, 22.036], ["Hf", 0.411, 4.759, 22.623], ["Hf", 2.255, 0.726, 23.183]], "upper_crystal": {"fills_the_heights_above_A": 23.474, "vectors_A": [[-5.54, 0.0, 0.0], [-2.77, -6.9632, 0.0], [-2.77, -1.1019, 1.159]], "atoms_A": [["Hf", 5.04, 1.829, 22.025], ["Hf", 3.194, 0.0, 20.287]]}}, "run_times": ["r²SCAN relaxation between two leads, in our DFT code (58 atoms): 164 s on 32 vCPUs (AMD EPYC 9755).", "r²SCAN transmission in our DFT code (86 atoms): 104 s on one H100.", "PBEsol transmission in our DFT code (86 atoms): 111 s on one H100.", "LAK transmission in our DFT code (86 atoms): 197 s on one H100.", "PBEsol+SOC transmission in our DFT code (86 atoms): 500 s on one H100."]}